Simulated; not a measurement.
{"formula": "TaSe2Br2", "space_group": "P-1", "property": "Bader charges", "method": {"name": "r²SCAN+rVV10, with Bader's analysis of the density", "program": "our DFT code", "known_error": "In our tests on over 100 crystals, our DFT code's and VASP's mean charges of an element differed by 0.01 e in the median, and by about 0.3 e at most, in perchlorates, where our DFT code's match a calculation with all the electrons."}, "notes": ["A Bader charge is not an oxidation state: in a salt it's usually smaller, and in an alloy it also counts how the atoms share the space.", "Our own script averages the atoms' charges, and gives any maximum of the density on a bond between two like atoms of a non-metal or metalloid to those atoms.", "The values leave out spin–orbit coupling."], "caution": "The crystal's structure or ground state is in some doubt; see the notes after the results.", "values": {"mean_charges_e": {"Ta": 1.74, "Se": -0.3, "Br": -0.57}, "mean_basin_volumes_Å3": {"Ta": 13.2, "Se": 27.0, "Br": 31.1}}, "structure": {"cell": {"a": 6.648, "b": 6.708, "c": 7.435, "alpha": 68.11, "beta": 67.84, "gamma": 60.34}, "sites": [["Ta", "2i", 0.1233, 0.2514, 0.0004], ["Se", "2i", 0.0823, 0.5889, 0.6727], ["Se", "2i", 0.2589, 0.4628, 0.1343], ["Br", "2i", 0.169, 0.9792, 0.773], ["Br", "2i", 0.4157, 0.8562, 0.2272]], "relaxed_in": "r²SCAN+rVV10", "starting_structure": "a calculated one from the Alexandria database"}, "ground_state": {"method": "r²SCAN+rVV10", "program": "our DFT code", "energy_above_hull_meV_per_atom": 48, "magnetic_order": "none"}, "notes_on_the_results": {"notes": ["The remaining notes are on the crystal's structure and ground state.", "At its size, the gap in r²SCAN+rVV10 is typically 20 to 40% too narrow, by our tests, and can be under half the real one."]}, "run_times": {"this_property": ["Our DFT code, r²SCAN+rVV10 single point with Bader charges (10 atoms, 168 k-points): 21 s on 16 vCPUs (Intel Xeon)."]}}